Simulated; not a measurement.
{"formula": "Pb2O(SO4)", "space_group": "C2/m", "property": "orbital make-up of the electronic states", "method": {"name": "r²SCAN, with Löwdin's projections of the states", "program": "our DFT code", "known_error": "In our tests on 61 crystals, our DFT code and VASP agreed within 0.05 eV on a centre and 1 point on a share nine times in ten, but another choice of orbitals often changes a share by 10 to 60% of itself, and typically moves a centre by 0.1 eV, or by 0.3 for an early metal's d and 0.7 for a metal's p."}, "notes": ["Our DFT code projects the states on free atoms' orbitals, made orthogonal by Löwdin's method, and our own script averages over energy, so counts and shares are approximate.", "A shell's centre is the mean energy of the middle 80% of its filled states, over all its element's atoms, and its marks are the means around their 10% and 90% points. Its count includes its share of the bonds, so a formally empty shell has one too.", "What a shell has below the lowest energy that is counted, as in the 2s bands of N, O and F, is left out, so its count can be short.", "Energies are from the valence-band top, and states are counted down to −12 eV, or −17 for Pb 6s. A shell may have gaps between its marks, so its centre is a mean and needn't be a level. Weight in a distant band can pull a mark far out, and the centre too.", "The shares of the highest filled and the lowest empty state are means over any states that are degenerate with them. Those within 0.3 eV can differ, since a flatter band nearby can outweigh that state.", "The rest of the states lies in shells that aren't named, such as most elements' outer s, or in no orbital, as between the atoms.", "These states are calculated without spin–orbit coupling, which would split Pb 6p.", "The remaining notes are on the crystal's structure and ground state.", "The gap in r²SCAN is typically 20 to 30% too narrow, by our tests.", "With spin–orbit coupling a gap in r²SCAN is usually too narrow, so it needn't be nearer the real one than the gap without."], "values": {"filled_shells": {"Pb 6s": {"electrons_per_atom": 1.8, "centre_eV": -5.15, "lower_mark_eV": -7.7, "upper_mark_eV": -0.5}, "Pb 6p": {"electrons_per_atom": 0.9, "centre_eV": -2.95, "lower_mark_eV": -7.4, "upper_mark_eV": -0.5}, "S 3p": {"electrons_per_atom": 1.2, "centre_eV": -6.55, "lower_mark_eV": -7.4, "upper_mark_eV": -4.5}, "O 2p": {"electrons_per_atom": 4.9, "centre_eV": -3.03, "lower_mark_eV": -7.1, "upper_mark_eV": -0.8}}, "shares_within_0.3_eV_of_the_valence_band_top_percent": {"O 2p": 66, "Pb 6s": 22, "Pb 6p": 10, "the rest": 2}, "shares_within_0.3_eV_of_the_conduction_band_bottom_percent": {"Pb 6p": 79, "O 2p": 4, "Pb 6s": 1, "S 3p": 1, "the rest": 15}, "shares_of_the_highest_filled_state_percent": {"O 2p": 62, "Pb 6s": 26, "Pb 6p": 10, "the rest": 1}, "shares_of_the_lowest_empty_state_percent": {"Pb 6p": 80, "O 2p": 2, "S 3p": 1, "the rest": 17}}, "structure": {"cell": {"a": 13.809, "b": 5.704, "c": 7.077, "beta": 115.48}, "sites": [["Pb", "4i", 0.0265, 0, 0.2723], ["Pb", "4i", 0.3538, 0, 0.8957], ["S", "4i", 0.3315, 0, 0.3418], ["O", "4g", 0, 0.2471, 0], ["O", "4i", 0.2146, 0, 0.2871], ["O", "4i", 0.3946, 0, 0.5722], ["O", "8j", 0.1429, 0.2882, 0.7504]], "relaxed_in": "r²SCAN", "starting_structure": "a measured one from the Crystallography Open Database"}, "ground_state": {"method": "r²SCAN", "program": "our DFT code", "energy_above_hull_meV_per_atom": 0, "magnetic_order": "none"}, "run_times": {"this_property": ["Our DFT code, r²SCAN single point with density of states (16 atoms, 100 k-points, 1,089-point k-mesh for the density of states): 27 s on 16 vCPUs (AMD EPYC)."]}}